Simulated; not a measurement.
{"formula": "Sc2NiPdSb2", "space_group": "Pm", "property": "band gap", "method": {"name": "HSE06, without phonons or spin–orbit coupling, but for the values that name the coupling", "program": "dft", "known_error": "In our tests on eight compounds of Cr, Fe, Co or Ni without moments, HSE06's gap was always wider than the measured one, by 0.5 to 2.3 eV, about as much as it lay above plain r²SCAN's."}, "notes": ["The change that spin–orbit coupling makes to the gap is from HSE06 made self-consistent with it.", "Coordinates of k are in the reciprocal axes of the conventional cell."], "caution": "The crystal's structure or ground state is in some doubt; see the notes after the results.", "structure": {"cell": {"a": 7.622, "b": 4.387, "c": 14.574, "beta": 99.81}, "sites": [["Sc", "1a", 0, 0, 0], ["Sc", "1a", 0.2441, 0, 0.751], ["Sc", "1a", 0.4924, 0, 0.502], ["Sc", "1a", 0.7467, 0, 0.2447], ["Sc", "1b", 0.0031, 0.5, 0.5034], ["Sc", "1b", 0.2461, 0.5, 0.2447], ["Sc", "1b", 0.5013, 0.5, 0.0024], ["Sc", "1b", 0.7577, 0.5, 0.7551], ["Ni", "1a", 0.1854, 0, 0.5652], ["Ni", "1a", 0.6874, 0, 0.0619], ["Ni", "1a", 0.9401, 0, 0.8156], ["Ni", "1b", 0.1864, 0.5, 0.0612], ["Pd", "1a", 0.4327, 0, 0.3095], ["Pd", "1b", 0.4369, 0.5, 0.8143], ["Pd", "1b", 0.6864, 0.5, 0.566], ["Pd", "1b", 0.9363, 0.5, 0.3103], ["Sb", "1a", 0.1238, 0, 0.3809], ["Sb", "1a", 0.3713, 0, 0.1183], ["Sb", "1a", 0.6349, 0, 0.879], ["Sb", "1a", 0.8832, 0, 0.631], ["Sb", "1b", 0.119, 0.5, 0.8784], ["Sb", "1b", 0.3644, 0.5, 0.6245], ["Sb", "1b", 0.6236, 0.5, 0.3756], ["Sb", "1b", 0.8731, 0.5, 0.1191]], "relaxed_in": "r²SCAN", "starting_structure": "a calculated one from the Open Quantum Materials Database"}, "values": {"band_gap_eV": 0.24, "gap_type": "indirect", "valence_top_at": "Γ", "conduction_bottom_at": "zone-boundary point k = (0.5, 0.5, −0.5)", "least_direct_gap_eV": 0.34, "least_direct_gap_at": "Γ", "band_gap_with_spin_orbit_eV": 0.19, "least_direct_gap_with_spin_orbit_eV": 0.29}, "ground_state": {"method": "r²SCAN", "program": "dft", "energy_above_hull_meV_per_atom": 11, "band_gap_eV": 0.17, "band_gap_with_spin_orbit_eV": 0.13, "magnetic_order": "none"}, "notes_on_the_results": {"notes": ["The coupling changes the ground state's gap by at most a third, and on average narrows its direct gaps by under a third of the least one, so the bands are taken not to be inverted by it.", "The remaining notes are on the crystal's structure and ground state.", "The ground state's band edges weren't searched for again with spin–orbit coupling, so its gap with that may be too wide."]}, "run_times": {"this_property": ["HSE06 single point with band energies, 5 runs (24 atoms): from 61 s (30 k-points, bands at 5 k-points) to 95 s (32 k-points, bands at 5 k-points) on 32 vCPUs (AMD EPYC), summing to 6.3 min.", "HSE06 single point with band energies, 4 runs (24 atoms, 8 k-points): from 42 s (bands at 3 k-points) to 56 s (bands at 5 k-points) on 16 vCPUs (AMD EPYC), summing to 3.5 min.", "HSE06+SOC single point with band energies, 2 runs (24 atoms, 30 k-points): 20 min (bands at 1 k-point) and 26 min (bands at 5 k-points) on 8 vCPUs (AMD EPYC).", "Together these used 10 vCPU-hours."]}}